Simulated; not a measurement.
{"formula": "Sr2Pd6AuGe", "space_group": "C2/m", "property": "plasma frequency and Fermi velocity", "method": {"name": "r²SCAN", "program": "The DFT code and BoltzTraP2 26.3.1", "known_error": "In our tests on 28 metals, its plasma frequencies missed the measured ones by 13% in the median and were mostly too high, most of all in the magnets Fe and FeSn, at 1.7 and 2.6 times the measured."}, "notes": ["BoltzTraP2 interpolated the bands from 713 irreducible k-points. The sums over the Fermi surface are at 300 K, without spin–orbit coupling. The plasma frequency is Drude's, unscreened. All electrons are taken to have one mean free path λ, which isn't calculated. Correlations that make electrons heavier are left out."], "values": {"plasma_frequency_eV": 3.67, "rms_fermi_velocity_1e5_m_per_s": 5.6, "resistivity_times_mean_free_path_1e-16_ohm_m2": 21.2, "lowest_plasma_frequency_eV": 3.17, "highest_plasma_frequency_eV": 4.25, "resistivity_times_mean_free_path_along_best_axis_1e-16_ohm_m2": 16.0, "resistivity_times_mean_free_path_along_worst_axis_1e-16_ohm_m2": 28.0}, "structure": {"cell": {"a": 11.967, "b": 5.454, "c": 8.685, "beta": 132.12}, "sites": [["Sr", "4i", 0.2669, 0, 0.7993], ["Pd", "4i", 0.2515, 0, 0.4104], ["Pd", "8j", -0.0005, 0.2468, 0.73], ["Au", "2a", 0, 0, 0], ["Ge", "2d", 0, 0.5, 0.5]], "relaxed_in": "r²SCAN", "starting_structure": "a calculated one from the Alexandria database"}, "ground_state": {"method": "r²SCAN", "program": "dft", "energy_above_hull_meV_per_atom": 73, "magnetic_order": "none"}, "notes_on_the_results": {"notes": ["The plasma frequency is 4.25 eV along c, 3.51 along b and 3.17 normal to the bc plane, with a root mean square of 3.67. On their own k-mesh, these sums have 0.35 states per eV and atom at the Fermi level.", "The resistivity times λ is 16.0 × 10⁻¹⁶ Ω m² along c, 23.1 along b and 28.0 normal to the bc plane, with a harmonic mean of 21.2."]}, "run_times": {"this_property": ["r²SCAN single point with band energies, 5 runs (10 atoms, 245 k-points): from 21 s (bands at 106 k-points) to 60 s (bands at 320 k-points) on 16 vCPUs, summing to 2.8 min.", "BoltzTraP2, band interpolation and Boltzmann transport, 3 runs (10 atoms, 4 bands): from 4 s (106 irreducible k-points) to 5 s (713 irreducible k-points) on 4 vCPUs (Intel Xeon), summing to 13 s.", "Together these used 45 vCPU-minutes."]}}